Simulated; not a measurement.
{"formula": "GeO2", "space_group": "Ima2", "property": "dielectric response", "method": {"name": "r²SCAN perturbation theory, at 0 K", "program": "dft", "known_error": "In our tests against measurements, in r²SCAN, electronic permittivities of main-group and closed-shell compounds were typically 4% too high (65 crystals), and static ones under 20 were 4% off (85, mostly measured at room temperature)."}, "notes": ["The indices and the reflectance, at normal incidence, hold well below the gap and above the vibrations, and the polarisability is by Clausius and Mossotti's relation. A single permittivity is a mean over directions, and the single index and the reflectance follow from the mean electronic permittivity. The principal indices are listed lowest first, and the birefringence is their spread.", "Tensors have x along a and y in the plane of a and b, and a Born tensor is that of the atom at its site's listed position, with a row for each direction of the field. An element's sites are numbered in the structure's order.", "The listed frequencies are harmonic, at Γ and transverse, with each degenerate set given once. Stability away from Γ wasn't calculated.", "The static permittivity is for a cell that keeps its shape, so it leaves out any part from a piezoelectric strain.", "The remaining notes are on the crystal's structure and ground state.", "The gap in r²SCAN is typically 20 to 30% too narrow, by our tests."], "values": {"static_permittivity": 4.14, "electronic_permittivity": 2.3, "ionic_permittivity": 1.83, "refractive_index": 1.52, "principal_refractive_indices": [1.491, 1.526, 1.535], "birefringence": 0.044, "reflectance_below_the_gap": 0.042, "electronic_polarisability_Å3_per_formula_unit": 4.17, "static_permittivity_tensor": [[4.58, 0, 0], [0, 3.57, 0], [0, 0, 4.26]], "electronic_permittivity_tensor": [[2.33, 0, 0], [0, 2.22, 0], [0, 0, 2.35]], "born_charges_e": [{"site": "Ge", "mean": 3.28, "tensor": [[3.45, 0.39, -0.12], [0.71, 3.04, -0.54], [0.04, 0.55, 3.34]]}, {"site": "O1", "mean": -1.73, "tensor": [[-2.08, -1.29, 0], [-1.32, -2.08, 0], [0, 0, -1.04]]}, {"site": "O2", "mean": -1.6, "tensor": [[-2.73, 0, 0], [0, -1.0, 0.07], [0, -0.1, -1.06]]}, {"site": "O3", "mean": -1.61, "tensor": [[-1.04, -0.09, 0.01], [-0.07, -1.5, 0.71], [0, 0.82, -2.29]]}], "infrared_active_frequencies_cm-1": [79, 91, 102, 151, 204, 206, 227, 246, 271, 282, 294, 316, 329, 452, 485, 520, 525, 564, 566, 837, 842, 852, 879, 983, 1002], "permittivity_that_each_adds": [0.01, 0.02, 0.03, 0.0, 0.08, 0.04, 0.27, 0.07, 0.03, 0.28, 0.26, 0.03, 0.0, 0.0, 0.02, 0.04, 0.03, 0.04, 0.09, 0.0, 0.16, 0.19, 0.12, 0.01, 0.01], "other_optical_frequencies_cm-1": [139, 183, 237, 276, 482, 576, 850, 938], "highest_polar_longitudinal_frequency_cm-1": 1014}, "measured": ["Measured on GeO2 (P42/mnm): electronic permittivity 4.1 (in the basal plane).", "Measured on GeO2 (rutile-type, P42/mnm): highest zone-centre phonon 873 cm⁻¹ (300 K, micro-Raman spectroscopy).", "Measured on GeO2 (rutile, P42/mnm): highest zone-centre phonon 870 cm⁻¹ (single crystal, B2g, Raman).", "Measured on GeO2 (quartz, P3121): refractive index 1.735.", "Measured on GeO2 (phase not stated): refractive index 2.016 (at 589 nm, cation coordination 6, mean if anisotropic).", "Measured on GeO2 (hexagonal, P3121): refractive index 1.71.", "Measured on GeO2 (hexagonal, P3121): size of the birefringence 0.04.", "Measured on GeO2 (P42/mnm): static permittivity 14.5 (single crystal, in the basal plane, infrared reflectance).", "Measured on GeO2 (phase not stated): static permittivity 7.44 (in the basal plane, 298 K, infrared)."], "structure": {"cell": {"a": 10.893, "b": 8.327, "c": 5.086}, "sites": [["Ge", "8c", 0.105, 0.139, 0], ["O", "4a", 0, 0, 0.1136], ["O", "4b", 0.25, 0.0585, 0.0655], ["O", "8c", 0.0853, 0.1785, 0.6659]], "relaxed_in": "r²SCAN", "starting_structure": "a calculated one from the Alexandria database"}, "ground_state": {"method": "r²SCAN", "program": "dft", "energy_above_hull_meV_per_atom": 96, "magnetic_order": "none"}, "notes_on_the_results": {"notes": ["Of the 1.83 that the ions add to the mean permittivity, 0.28 comes from the vibration at 282 cm⁻¹ (kinetic energy 55% O and 45% Ge), 0.27 from that at 227 cm⁻¹ (57% Ge and 43% O) and 0.26 from that at 294 cm⁻¹ (76% O and 24% Ge). The polar vibrations' mean frequency, weighted by what each adds and taken over inverse squares, is 316 cm⁻¹. That leaves out those under 204 cm⁻¹, which together add only 0.06.", "The lowest optical vibration's kinetic energy is 51% Ge and 49% O, and the highest one's 92% O.", "The remaining notes are on the crystal's structure and ground state.", "The crystal lies 96 meV per atom above another structure of this formula, one from the Materials Project in space group P4_2/mnm."]}, "run_times": {"this_property": ["r²SCAN DFPT Γ-point phonons, permittivity and Born charges with their ground state (12 atoms, 45 k-points, further k-points of its own for the field's response): 14 s on 16 vCPUs (AMD EPYC)."]}}